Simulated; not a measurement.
{"formula": "ZnSiP2", "space_group": "I-42d", "property": "orbital make-up of the electronic states", "method": {"name": "r²SCAN, with Löwdin's projections of the states", "program": "our DFT code", "known_error": "In our tests on 61 crystals, our DFT code and VASP agreed within 0.05 eV on a centre and 1 point on a share nine times in ten, but another choice of orbitals often changes a share by 10 to 60% of itself, and typically moves a centre by 0.1 eV, or by 0.3 for an early metal's d and 0.7 for a metal's p."}, "notes": ["Our DFT code projects the states on free atoms' orbitals, made orthogonal by Löwdin's method, and our own script averages over energy, so counts and shares are approximate.", "A shell's centre is the mean energy of the middle 80% of its filled states, over all its element's atoms, and its marks are the means around their 10% and 90% points. Its count includes its share of the bonds, so a formally empty shell has one too.", "In our tests against measurement (in arXiv:1505.05245 and arXiv:2007.11150), r²SCAN put the d states of Zn and Cd 1.6 to 3.2 eV too high.", "Energies are from the valence-band top, and states are counted down to −17 eV. A shell may have gaps between its marks, so its centre is a mean and needn't be a level. Weight in a distant band can pull a mark far out, and the centre too.", "The shares of the highest filled and the lowest empty state are means over any states that are degenerate with them. Those within 0.3 eV can differ, since a flatter band nearby can outweigh that state.", "The remaining notes are on the crystal's structure and ground state.", "The gap in r²SCAN is typically 20 to 30% too narrow, by our tests."], "caution": "Some of these results are doubtful; see the notes after them.", "structure": {"cell": {"a": 5.377, "c": 10.466}, "sites": [["Zn", "4a", 0, 0, 0], ["Si", "4b", 0, 0, 0.5], ["P", "8d", 0.2668, 0.25, 0.125]], "relaxed_in": "r²SCAN", "starting_structure": "a calculated one from the Open Quantum Materials Database"}, "values": {"filled_shells": {"Zn 3d": {"electrons_per_atom": 10.0, "centre_eV": -6.78, "lower_mark_eV": -7.1, "upper_mark_eV": -6.2}, "Si 3p": {"electrons_per_atom": 2.4, "centre_eV": null, "lower_mark_eV": null, "upper_mark_eV": -2.1}, "P 3p": {"electrons_per_atom": 4.1, "centre_eV": -3.16, "lower_mark_eV": -7.0, "upper_mark_eV": -0.8}}, "shares_within_0.3_eV_of_the_valence_band_top_percent": {"P 3p": 85, "Zn 3d": 4, "Si 3p": 3, "the rest": 8}, "shares_within_0.3_eV_of_the_conduction_band_bottom_percent": {"Si 3p": 39, "P 3p": 17, "Zn 3d": 1, "the rest": 43}, "shares_of_the_highest_filled_state_percent": {"P 3p": 87, "Zn 3d": 4, "Si 3p": 3, "the rest": 6}, "shares_of_the_lowest_empty_state_percent": {"Si 3p": 45, "P 3p": 8, "Zn 3d": 1, "the rest": 47}}, "ground_state": {"method": "r²SCAN", "program": "our DFT code", "energy_above_hull_meV_per_atom": 0, "magnetic_order": "none"}, "notes_on_the_results": {"notes": ["Part of Si 3p lies far down, among the s bands, which pull its lower mark down to −11.2 eV, and can pull its centre too, which comes out at −5.57 eV, so neither is given as a value.", "The rest of the states lies in shells that aren't named, such as most elements' outer s, or in no orbital, as between the atoms. At the conduction-band bottom it is so large that the named shells are a poor description. Most metals' empty p shells aren't projected on, so their neighbours' counts and shares take in part of that weight."]}, "run_times": {"this_property": ["Our DFT code, r²SCAN single point with density of states (8 atoms, 6×6×6 k-mesh, 12×12×12 k-mesh for the density of states): 9 s on 16 vCPUs (AMD EPYC)."]}}